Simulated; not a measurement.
{"formula": "Fe3Rh12Ga", "space_group": "P4/mmm", "property": "orbital make-up of the electronic states", "method": {"name": "r²SCAN, with Löwdin's projections of the states", "program": "our DFT code", "known_error": "In our tests on 61 crystals, our DFT code and VASP agreed within 0.05 eV on a centre and 1 point on a share nine times in ten, but another choice of orbitals often changes a share by 10 to 60% of itself, and typically moves a centre by 0.1 eV, or by 0.3 for an early metal's d and 0.7 for a metal's p."}, "notes": ["Our DFT code projects the states on free atoms' orbitals, made orthogonal by Löwdin's method, and our own script averages over energy, so counts and shares are approximate.", "A shell's centre is the mean energy of the middle 80% of its filled states, over all its element's atoms, and its marks are the means around their 10% and 90% points. Its count includes its share of the bonds, so a formally empty shell has one too.", "Energies are from the Fermi level, and states are counted down to −12 eV, or −17 for Ga 4s and Ga 4p. A shell may have gaps between its marks, so its centre is a mean and needn't be a level. Weight in a distant band can pull a mark far out, and the centre too.", "Densities of states are of both spins, and are converged to about 5%, except beside narrow peaks and in dips. Those at the Fermi level are averaged over about 0.1 eV, so beside a steep edge they take in its tail.", "The rest of the states lies in shells that aren't named, such as most elements' outer s, or in no orbital, as between the atoms. Most metals' empty p shells aren't projected on, so their neighbours' counts and shares take in part of that weight.", "The remaining notes are on the crystal's structure and ground state.", "r²SCAN puts the magnetic metals Cr, Fe and Co too low in energy beside many of their compounds, so one that has been made can seem unstable, most of all where that element is among its competing phases.", "r²SCAN can give a metal moments that are too large, or that the real one lacks, and can choose the wrong order."], "structure": {"cell": {"a": 3.791, "c": 15.067}, "sites": [["Fe", "1a", 0, 0, 0], ["Fe", "2g", 0, 0, 0.2519], ["Rh", "1c", 0.5, 0.5, 0], ["Rh", "1d", 0.5, 0.5, 0.5], ["Rh", "2h", 0.5, 0.5, 0.2481], ["Rh", "4i", 0, 0.5, 0.1244], ["Rh", "4i", 0, 0.5, 0.3727], ["Ga", "1b", 0, 0, 0.5]], "relaxed_in": "r²SCAN", "starting_structure": "a calculated one from the Alexandria database"}, "values": {"filled_shells": {"Fe 3d": {"electrons_per_atom": 6.4, "centre_eV": -3.65, "lower_mark_eV": -5.4, "upper_mark_eV": -1.1}, "Rh 4d": {"electrons_per_atom": 8.3, "centre_eV": -2.82, "lower_mark_eV": -5.2, "upper_mark_eV": -0.6}, "Ga 4s": {"electrons_per_atom": 1.1, "centre_eV": -7.33, "lower_mark_eV": -8.9, "upper_mark_eV": -1.7}, "Ga 4p": {"electrons_per_atom": 2.2, "centre_eV": -3.99, "lower_mark_eV": -6.1, "upper_mark_eV": -1.3}}, "states_at_the_fermi_level_per_eV_per_atom": 0.82, "mean_states_per_eV_per_atom_in_ranges_from_the_fermi_level": {"−1.5 to 0 eV": 1.38, "−0.3 to 0 eV": 1.06, "0 to 0.3 eV": 0.81, "0 to 1.5 eV": 1.0}, "shares_at_the_fermi_level_percent": {"Rh 4d": 77, "Fe 3d": 10, "Ga 4p": 1, "Ga 4s": 1, "the rest": 11}, "states_at_the_fermi_level_per_eV_per_atom_of_its_element": {"Fe 3d": 0.43, "Rh 4d": 0.85, "Ga 4s": 0.11, "Ga 4p": 0.14}}, "ground_state": {"method": "r²SCAN", "program": "our DFT code", "energy_above_hull_meV_per_atom": 47, "magnetic_order": "ferrimagnetic"}, "notes_on_the_results": {"notes": ["Within 1.5 eV of the Fermi level the density of states, per eV and atom and averaged over about 0.1 eV, is highest (1.65) at −0.80 eV. Within 1.5 eV of the Fermi level it is lowest (0.73) at +0.40 eV."]}, "run_times": {"this_property": ["Our DFT code, r²SCAN single point with density of states (16 atoms, 243 k-points, 1,445-point k-mesh for the density of states, spin-polarised): 99 s on 16 vCPUs (Intel Xeon)."]}}